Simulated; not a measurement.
{"material": "amorphous SiO₂/largely crystalline HfO₂ with an oxide layer of W, at 10.9×10¹⁴ cations/cm²", "family": "thinner and thicker dipole layers between amorphous silica and largely crystalline hafnia", "design": {"dopant": "W", "codopant": null, "share": 50, "cations": 12}, "added_cations_1e14_per_cm2": {"W": 10.88}, "method": "Learned potentials made this structure. NEP89 quenched the two films, and PET-MAD relaxed them, and then, with every mass set to 25 u, melted the middle of the stack at 5000 K, held it at 3200 K for 4.5 ps, cooled it to 1400 K in 9 ps and then to 100 K, and relaxed it. r²SCAN at 500 eV (PAW, Γ point, dipole correction) then relaxed it for up to 12 steps, towards 0.12 eV/Å. Atoms tagged 0 stayed where the potentials put them, and those tagged 2 moved as one body. The undoped stacks' and crystalline oxides' values were calculated beforehand in the DFT code, with the same PAW files. A threshold shift is the vacuum step of a blank, which is the same stack with a layer of HfO₂, less this stack's. Each film's order is measured by the strongest Bragg peak of its outermost 12 cations, which is 1 in a perfect crystal. With only that many atoms, even a glass has a sizeable peak by chance. They are mostly atoms that are held during the melt, so either film can be less ordered nearer the layer. A cell counts only if a chain of bonds to oxygen joins the silica to the hafnia. By our own rule, a bond is within 1.25 times the sum of two covalent radii, or 3.1 Å for Ag, Cd, Hg, Tl, Pb, Bi and Po. This test wasn't applied to the blank's cells, or to those of the check against measurements. The blank's layer has as many cations as this one. What HSE06 adds to the blank is taken from a blank with eight.", "check_against_measurements": "At this dose the method failed its check. With La, Al and Y, mean shifts from the blank were 0.37 V off, where predicting no shift gives 0.29, though the three came out in the measured order. From the stack with no layer, which wasn't the check's zero, they were 0.20 V off. The measured values were interpolated or scaled from other doses, and the other elements and quantities are unchecked at this one. No measured shift was compared for W.", "limits": "There is no silicon channel, gate metal or fixed charge, and the layer was put at the interface by hand. The potentials have no explicit long-range electrostatics. PET-MAD's energies favour large dipoles more than r²SCAN's do, so it probably exaggerates differences between layers. The slab's free faces can set its gap. The melt's height is fixed by an assumed volume for each oxide, which the added thickness mostly repeats.", "zero_of_the_shifts": "The blank only adds HfO₂ to HfO₂, which should shift nothing, yet its vacuum step lies 0.41 ± 0.05 V from that of the stack with no layer, for an unknown cause. So the zero of these shifts is unsure by about that much, and those from the blank were mostly more negative than the measured ones. This layer's mean shift is negative from the blank and positive from the stack with no layer, so the calculation doesn't show which way it moves a threshold.", "threshold_shift_of_all_cells_V": {"mean": -0.392, "standard_error": 0.086, "cells": 108, "mean_from_the_stack_with_no_layer": 0.01}, "r2SCAN": {"vacuum_step_hafnia_less_silica_eV": -0.405, "slab_gap_eV": 1.549, "highest_filled_state_shares": {"O": 0.96, "Si": 0.0, "Hf": 0.04, "W": 0.0}, "lowest_empty_state_shares": {"O": 0.38, "Si": 0.01, "Hf": 0.01, "W": 0.6}, "threshold_shift_V": -0.935, "largest_force_left_eV_per_angstrom": 0.076, "dopants": {"W": {"effective_coordination_number": 4.31, "oxygen_bond_angstrom": 1.816, "share_of_its_oxygens_on_Si": 0.18, "share_of_its_oxygens_on_Hf": 0.36}}, "strongest_Bragg_peak_of_the_outermost": {"Hf": 1.0, "Si": 0.56}, "fewest_bonds_to_cut_to_part_the_films": 4, "Si_O_Si_bridges": 44, "oxygens_on_one_Si": 8, "O_O_bonds": 0}, "structure_from_the_learned_potentials": {"cell_angstrom": [10.5, 10.5, 33.0], "elements": "O O O O O O O O O O Si O O Si O Si O Si Si Si O O Si O Si Si O O O O O O O O O Si Si Si Si O O O O Si Si Si Si O O O O O O Si O Si Si Si O Si Si O O O Si O O O O O O O Hf O O Hf O O O Hf Hf O Hf O Hf Hf Hf Hf O Hf O O Hf O O O Hf Hf Hf O O O O O O O O O O O O Hf Hf O Hf Hf O O O Hf O O Hf O O O O O Hf O O O O O O Hf O O Hf O O O O Hf O W O W W O O W O O O O O O W W O O O W W O W O O O O O O O O O O O O O O O O W W W O O O O O O", "tags": "000000101001100110010111001110000001011111110011010100101011101010111111111211222211112211212122112222211112221211221211111121212122122122112222111111111111111111111111111111111111111111111111", "positions_angstrom": [[5.554, 1.892, 6.294], [6.562, 4.452, 5.786], [10.26, 9.547, 7.732], [0.335, 1.472, 8.85], [4.855, 10.169, 7.659], [3.696, 0.195, 5.318], [6.616, 3.53, 12.236], [0.95, 10.071, 5.405], [2.169, 8.401, 12.086], [6.982, 8.707, 7.76], [5.445, 3.518, 6.589], [3.882, 7.036, 13.801], [4.33, 0.944, 11.672], [2.313, 3.588, 6.222], [0.058, 5.784, 7.997], [3.667, 7.014, 9.638], [2.073, 5.024, 11.814], [0.138, 5.9, 6.383], [1.889, 1.726, 8.454], [5.112, 6.576, 14.757], [4.656, 7.613, 8.564], [2.518, 8.124, 9.477], [3.682, 7.876, 12.442], [7.838, 3.709, 9.804], [2.177, 0.62, 5.778], [10.296, 10.442, 9.06], [4.247, 3.536, 10.877], [4.751, 9.083, 12.577], [6.045, 1.924, 10.128], [8.821, 9.131, 5.701], [3.919, 3.954, 6.131], [5.776, 3.847, 8.178], [0.394, 7.495, 6.033], [2.238, 0.575, 7.387], [6.264, 9.827, 5.518], [5.286, 10.154, 11.504], [7.304, 8.705, 6.146], [4.415, 1.976, 10.423], [10.171, 6.063, 9.57], [0.723, 9.539, 15.882], [8.845, 10.302, 9.858], [6.271, 5.764, 10.067], [0.424, 7.207, 10.418], [0.8, 4.03, 11.41], [7.601, 5.665, 6.229], [6.919, 4.729, 8.982], [8.029, 9.575, 11.06], [6.508, 7.452, 14.526], [7.612, 5.646, 7.851], [3.17, 5.486, 9.373], [9.173, 5.46, 5.782], [5.888, 5.007, 20.792], [2.057, 3.175, 7.77], [10.387, 9.056, 6.189], [0.787, 9.844, 10.222], [5.102, 0.3, 6.175], [2.943, 4.393, 10.552], [5.566, 8.991, 8.524], [10.218, 4.745, 10.49], [1.439, 8.433, 10.618], [7.218, 2.722, 10.93], [7.103, 7.134, 5.692], [4.18, 6.983, 11.18], [1.957, 2.213, 5.356], [7.382, 6.767, 10.687], [1.336, 4.87, 5.872], [5.203, 9.662, 9.973], [6.869, 10.448, 11.794], [9.066, 3.678, 14.539], [8.668, 6.518, 9.788], [3.289, 1.551, 9.358], [9.34, 6.638, 14.229], [4.916, 1.092, 22.241], [0.816, 1.798, 20.767], [8.053, 2.313, 23.996], [1.28, 7.203, 26.149], [8.425, 5.521, 20.065], [9.657, 0.231, 22.806], [8.279, 5.837, 27.625], [10.03, 4.538, 27.254], [4.782, 1.954, 26.152], [4.782, 5.834, 27.622], [3.055, 3.621, 23.619], [8.281, 8.222, 23.911], [1.01, 1.076, 22.574], [4.112, 10.012, 18.845], [6.528, 9.786, 27.251], [6.532, 4.541, 27.252], [1.524, 4.824, 23.759], [6.376, 8.774, 23.473], [6.528, 8.314, 25.86], [1.44, 2.23, 24.057], [1.279, 1.952, 26.154], [1.187, 7.515, 23.977], [1.278, 8.643, 27.674], [8.277, 0.585, 27.629], [2.033, 3.293, 20.477], [10.089, 8.598, 23.183], [10.027, 9.788, 27.252], [3.03, 3.063, 25.868], [10.03, 3.064, 25.866], [8.276, 8.643, 27.672], [4.783, 3.394, 27.679], [2.737, 8.287, 18.171], [3.024, 7.392, 22.172], [4.79, 7.472, 24.053], [4.798, 2.32, 24.065], [4.776, 0.584, 27.624], [10.03, 8.314, 25.862], [3.029, 8.315, 25.862], [5.13, 5.133, 17.994], [8.279, 7.202, 26.147], [4.742, 6.302, 21.98], [1.551, 9.785, 23.094], [4.778, 7.202, 26.148], [3.031, 4.538, 27.254], [10.436, 8.942, 21.134], [1.28, 5.833, 27.623], [7.979, 0.766, 20.027], [6.504, 3.69, 23.742], [8.952, 3.132, 21.405], [5.231, 8.387, 18.354], [1.436, 6.043, 22.284], [3.029, 2.145, 22.066], [8.28, 3.395, 27.679], [6.145, 7.677, 21.893], [10.027, 5.785, 25.667], [6.855, 3.215, 15.798], [8.28, 1.951, 26.154], [6.766, 0.012, 22.518], [1.279, 3.392, 27.682], [3.022, 0.536, 25.668], [4.054, 3.121, 19.68], [3.03, 5.787, 25.668], [10.025, 0.536, 25.669], [3.043, 8.643, 23.746], [4.779, 8.642, 27.675], [6.527, 0.536, 25.668], [8.156, 1.443, 22.204], [0.499, 4.586, 21.082], [1.276, 0.583, 27.626], [6.531, 5.786, 25.664], [6.532, 3.065, 25.865], [3.028, 9.789, 27.252], [8.848, 8.885, 12.321], [1.067, 8.667, 19.774], [2.999, 4.736, 21.672], [9.087, 4.963, 21.524], [6.124, 3.281, 14.073], [3.05, 0.452, 17.405], [0.13, 9.329, 18.366], [9.182, 2.191, 13.293], [8.713, 2.365, 17.478], [10.423, 4.509, 16.612], [4.831, 4.832, 23.42], [2.423, 5.798, 17.576], [7.168, 8.338, 10.429], [4.589, 6.851, 16.253], [5.497, 4.066, 19.36], [8.632, 3.853, 16.352], [1.282, 6.951, 20.045], [10.004, 0.814, 13.847], [2.728, 0.581, 14.557], [9.574, 9.074, 16.647], [1.868, 0.539, 16.015], [9.455, 7.432, 17.013], [4.043, 7.0, 18.099], [8.558, 1.97, 11.517], [4.718, 2.377, 14.115], [5.536, 5.053, 14.354], [1.75, 3.253, 10.309], [8.353, 10.218, 17.488], [5.885, 0.582, 18.022], [9.928, 6.604, 22.285], [2.474, 9.715, 20.198], [6.796, 2.905, 18.928], [4.77, 0.426, 20.417], [4.473, 9.952, 23.339], [7.53, 6.593, 12.281], [7.775, 5.006, 22.839], [8.63, 9.064, 15.041], [4.056, 6.535, 19.825], [7.471, 1.827, 13.877], [8.167, 7.724, 13.693], [7.512, 1.145, 18.396], [1.721, 4.259, 16.978], [2.795, 3.856, 15.714], [7.887, 5.263, 16.928], [0.161, 3.191, 12.588], [6.329, 2.564, 22.016], [1.826, 3.248, 18.466], [0.953, 2.018, 16.211]]}, "structure_after_r2SCAN": {"cell_angstrom": [10.5, 10.5, 33.0], "elements": "O O O O O O O O O O Si O O Si O Si O Si Si Si O O Si O Si Si O O O O O O O O O Si Si Si Si O O O O Si Si Si Si O O O O O O Si O Si Si Si O Si Si O O O Si O O O O O O O Hf O O Hf O O O Hf Hf O Hf O Hf Hf Hf Hf O Hf O O Hf O O O Hf Hf Hf O O O O O O O O O O O O Hf Hf O Hf Hf O O O Hf O O Hf O O O O O Hf O O O O O O Hf O O Hf O O O O Hf O W O W W O O W O O O O O O W W O O O W W O W O O O O O O O O O O O O O O O O W W W O O O O O O", "tags": "000000101001100110010111001110000001011111110011010100101011101010111111111211222211112211212122112222211112221211221211111121212122122122112222111111111111111111111111111111111111111111111111", "positions_angstrom": [[5.554, 1.892, 6.294], [6.562, 4.452, 5.786], [10.26, 9.547, 7.732], [0.335, 1.472, 8.85], [4.855, 10.169, 7.659], [3.696, 0.195, 5.318], [6.663, 3.496, 12.268], [0.95, 10.071, 5.405], [2.177, 8.378, 12.09], [6.982, 8.707, 7.76], [5.445, 3.518, 6.589], [3.928, 7.016, 13.801], [4.345, 0.947, 11.676], [2.313, 3.588, 6.222], [0.058, 5.784, 7.997], [3.671, 7.007, 9.639], [2.09, 5.027, 11.816], [0.138, 5.9, 6.383], [1.889, 1.726, 8.454], [5.155, 6.563, 14.772], [4.656, 7.613, 8.564], [2.515, 8.109, 9.483], [3.694, 7.862, 12.45], [7.84, 3.713, 9.812], [2.177, 0.62, 5.778], [10.296, 10.442, 9.06], [4.259, 3.534, 10.882], [4.746, 9.081, 12.575], [6.06, 1.921, 10.134], [8.821, 9.131, 5.701], [3.919, 3.954, 6.131], [5.776, 3.847, 8.178], [0.394, 7.495, 6.033], [2.238, 0.575, 7.387], [6.264, 9.827, 5.518], [5.289, 10.149, 11.506], [7.304, 8.705, 6.146], [4.426, 1.975, 10.426], [10.173, 6.061, 9.571], [0.766, 9.473, 15.86], [8.847, 10.297, 9.852], [6.268, 5.759, 10.066], [0.413, 7.214, 10.42], [0.816, 4.037, 11.417], [7.601, 5.665, 6.229], [6.919, 4.729, 8.982], [8.032, 9.562, 11.051], [6.542, 7.448, 14.534], [7.612, 5.646, 7.851], [3.185, 5.475, 9.373], [9.173, 5.46, 5.782], [5.84, 4.905, 20.883], [2.057, 3.175, 7.77], [10.387, 9.056, 6.189], [0.795, 9.843, 10.219], [5.102, 0.3, 6.175], [2.953, 4.388, 10.555], [5.566, 8.991, 8.524], [10.234, 4.749, 10.497], [1.44, 8.428, 10.624], [7.235, 2.716, 10.936], [7.103, 7.134, 5.692], [4.186, 6.98, 11.179], [1.957, 2.213, 5.356], [7.378, 6.763, 10.685], [1.336, 4.87, 5.872], [5.206, 9.663, 9.973], [6.874, 10.426, 11.798], [9.056, 3.662, 14.518], [8.666, 6.499, 9.796], [3.295, 1.555, 9.36], [9.36, 6.613, 14.178], [4.898, 1.013, 22.277], [0.85, 1.716, 20.766], [8.021, 2.191, 24.032], [1.248, 7.044, 26.176], [8.346, 5.363, 20.112], [9.642, 0.138, 22.822], [8.247, 5.678, 27.652], [9.998, 4.378, 27.281], [4.75, 1.794, 26.179], [4.75, 5.675, 27.648], [3.021, 3.535, 23.683], [8.26, 8.166, 23.927], [0.995, 0.985, 22.581], [4.149, 9.984, 18.846], [6.496, 9.627, 27.278], [6.5, 4.382, 27.279], [1.484, 4.731, 23.747], [6.346, 8.69, 23.507], [6.496, 8.155, 25.886], [1.416, 2.117, 24.078], [1.247, 1.793, 26.18], [1.167, 7.419, 24.001], [1.246, 8.484, 27.701], [8.246, 0.425, 27.656], [2.031, 3.233, 20.506], [10.07, 8.516, 23.226], [9.996, 9.629, 27.279], [2.999, 2.904, 25.895], [9.998, 2.905, 25.893], [8.245, 8.484, 27.698], [4.751, 3.235, 27.706], [2.805, 8.238, 18.136], [3.001, 7.336, 22.204], [4.757, 7.368, 24.078], [4.777, 2.204, 24.095], [4.744, 0.425, 27.651], [9.998, 8.154, 25.889], [2.998, 8.156, 25.889], [5.216, 5.139, 18.062], [8.247, 7.043, 26.174], [4.709, 6.231, 22.057], [1.537, 9.71, 23.136], [4.747, 7.043, 26.174], [2.999, 4.378, 27.281], [10.473, 8.889, 21.161], [1.248, 5.674, 27.65], [7.999, 0.694, 20.033], [6.478, 3.588, 23.799], [8.986, 3.029, 21.482], [5.312, 8.363, 18.395], [1.421, 5.976, 22.289], [3.026, 2.1, 22.097], [8.249, 3.236, 27.706], [6.126, 7.596, 21.933], [9.995, 5.626, 25.694], [6.904, 3.155, 15.835], [8.248, 1.792, 26.181], [6.734, -0.077, 22.531], [1.247, 3.232, 27.709], [2.99, 0.377, 25.695], [4.052, 3.109, 19.651], [2.998, 5.628, 25.695], [9.993, 0.376, 25.696], [3.013, 8.563, 23.799], [4.747, 8.483, 27.702], [6.495, 0.377, 25.695], [8.133, 1.345, 22.245], [0.485, 4.521, 21.076], [1.245, 0.424, 27.653], [6.499, 5.627, 25.691], [6.5, 2.906, 25.892], [2.996, 9.63, 27.279], [8.866, 8.867, 12.298], [1.082, 8.613, 19.79], [2.995, 4.696, 21.683], [9.072, 4.863, 21.567], [6.183, 3.262, 14.127], [3.105, 0.422, 17.379], [0.161, 9.26, 18.359], [9.2, 2.162, 13.27], [8.778, 2.361, 17.5], [10.498, 4.483, 16.576], [4.805, 4.724, 23.476], [2.496, 5.726, 17.624], [7.173, 8.333, 10.406], [4.643, 6.824, 16.268], [5.529, 4.02, 19.404], [8.719, 3.829, 16.354], [1.312, 6.899, 20.038], [10.049, 0.79, 13.788], [2.745, 0.557, 14.529], [9.614, 9.046, 16.636], [1.906, 0.484, 16.0], [9.461, 7.405, 16.982], [4.132, 6.986, 18.142], [8.576, 1.942, 11.494], [4.784, 2.347, 14.173], [5.589, 5.036, 14.38], [1.755, 3.253, 10.315], [8.413, 10.214, 17.473], [5.938, 0.555, 18.032], [9.903, 6.534, 22.284], [2.508, 9.645, 20.184], [6.842, 2.86, 18.965], [4.749, 0.416, 20.414], [4.447, 9.855, 23.348], [7.507, 6.602, 12.279], [7.777, 4.896, 22.895], [8.669, 9.055, 15.021], [4.103, 6.541, 19.868], [7.517, 1.773, 13.896], [8.189, 7.721, 13.685], [7.56, 1.123, 18.41], [1.787, 4.208, 17.025], [2.884, 3.73, 15.808], [7.949, 5.228, 16.912], [0.171, 3.199, 12.593], [6.321, 2.479, 22.05], [1.791, 3.174, 18.487], [0.94, 1.923, 16.198]]}, "notes_on_the_results": {"note": "This is one small cell. Its step scatters from cell to cell by 0.6 to 1.2 V, depending on the layer, so only the mean of many is a prediction. A state's shares are as the DFT code divides it among the atoms, and another division would give other shares. In 25 of the 108 cells in the mean, cutting 3 bonds or fewer would part the two films. The other 83 have a mean shift of −0.36 ± 0.10 V."}, "run_times": ["melt and quench of 2 cells with the learned potential PET-MAD, 64 runs (192 atoms): 2,823 to 6,207 s each on 4 vCPUs (AMD EPYC, Intel Xeon).", "r²SCAN relaxation, 128 runs (192 atoms): 179 to 1,510 s each on 16 vCPUs (AMD EPYC, Intel Xeon).", "HSE06 single point, 4 runs (192 atoms): 663 to 1,367 s each on 16 vCPUs (AMD EPYC, Intel Xeon)."]}